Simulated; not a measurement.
{"title": "Selective deposition: binding and first reactions of LaCp₃ [tris(cyclopentadienyl)lanthanum] on amorphous HfO₂ with 6.7 OH per nm²", "notation": "A star marks what is bound to the surface. Cp is cyclopentadienyl.", "series": [{"series": "Selective deposition: LaCp₃ [tris(cyclopentadienyl)lanthanum] on each surface", "what_changes": "the surface"}, {"series": "Selective deposition: each precursor on amorphous HfO₂ with 6.7 OH per nm²", "what_changes": "the precursor"}], "method": {"slab": "The slab was cut from a glass that the learned potential PET-MAD-S 1.6 quenched from the melt, and that r²SCAN+rVV10 relaxed to zero stress. Its lower part is held, and carries three split water molecules. That potential placed the water, and annealed the slab, and r²SCAN+rVV10 then chose among several forms. For this record DFT relaxed all but the 49 held atoms of the slab's 105 (Hf₂₈H₁₄O₆₃), in a periodic cell of 11.05 by 10.82 Å at 92° (1.19 nm²) that is 35 Å high.", "dft": "Plane-wave PAW DFT, with a cutoff of 540 eV (around which the plane waves fade out), the Γ point alone, Gaussian smearing of 0.01 eV and a dipole correction. Each gas is one molecule in a box, at the same cutoff. Structures were converged on r²SCAN+rVV10's own forces, to 0.03 eV/Å unless a doubt says otherwise, by our optimiser, in which a learned potential only chooses the next point. Each energy is then a single point with a search for lower electronic states, magnetic ones included. The values in HSE06-D3(BJ), optB88-vdW, rev-vdW-DF2 and ωB97M-V are such single points on r²SCAN+rVV10's structures, and not those methods' own minima or saddles.", "search_for_poses": "Poses of the whole molecule were proposed by the learned potential PET-MAD-S 1.6.0 and another learned potential, from 240 starts and by brief heating. DFT relaxed 7 of the lowest. The bound state is the lowest that stayed whole, of those and of the reactions' own starts, and a lower one may exist.", "search_for_reactions": "The sorts of reaction were chosen by rule, from the molecule's groups and the face's sites. Each was searched with the potential PET-MAD (PET-MAD-S 1.6, learned from r²SCAN without spin), with D3(BJ) added, from many docked starts at a few sites of each kind and from the lowest poses, by climbing from half-made bonds and by driving them. A second search with a learned potential proposed further paths. DFT followed the likeliest paths of the likeliest sorts, going by their tops and by how firmly their products are held. A product is its own path's, and a lower one may lie at another site. A saddle has a negative curvature in DFT, and was followed down on both sides. No barrier was searched for between the gas, the bound state and a path's own start. A lower path, or another reaction altogether, may exist.", "warnings": "The optimiser's points go through the program's interface for dynamics, which can warn of a trajectory's energy whenever the search jumps to an unrelated structure. A real change of electronic state at a given structure shows against its single point, and is then listed as a doubt.", "states": "All of these are r²SCAN+rVV10's, unless a key names another method. An atom's number is its place in the cell, and a bonded neighbour is any atom within about 1.3 times the sum of the covalent radii, which at a saddle can be a mere contact. Energies count from the surface before the step, with any arriving gas far away. An imaginary wavenumber is from DFT's curvature along a direction that the optimiser's model gave, so its size is a lower limit. A slab's gap and edges are those of the whole thin slab at its k-points, surface states and underside included, so they aren't the material's own. Where a molecule has no bound empty level, its LUMO is a state of its box. The dipole is the whole cell's, and is positive where its positive end is on top. Lists of vibrations hold the other atoms still, and so can give a smaller imaginary one. Positions are those of the molecule and the atoms that hold it, with the vacuum along +z."}, "known_errors": ["This method's transition states missed our check against measurements: r²SCAN+rVV10 put 18 of 19, mostly of small molecules on silicon and metals, lower against the gas than experiments do, and was off by 0.38 eV on average (76% of their mean size, or 3.7 decades in a rate at 250 °C), and rev-vdW-DF2 by 0.30 eV (59%). A second check judged r²SCAN+rVV10's mean errors by pass marks that we fixed beforehand. Its measurements are mostly of small molecules, and its desorptions mostly of weakly bound ones, near 200 K. The 55 free-energy barriers to desorption from metals were 22% off, mostly too high, which passes, but is no better than guessing one value for all (rev-vdW-DF2 was 30% off, mostly too low, and misses). Without Au and Ag r²SCAN+rVV10's error is 32%, which would miss. The 31 on bare oxides and graphite were 18% off, which passes (rev-vdW-DF2 was 29% off, and misses). The 20 prefactors of desorption were 1.5 decades off, mostly too high, which only just passes, but is no better than guessing one value for all. The 16 free-energy barriers to a first reaction on metals were 26% off, mostly too low, which misses (rev-vdW-DF2 was 26% off, mostly too low, and misses). The 14 free-energy barriers to a layer's decomposition on metals were 51% off, mostly too high, which misses, and is no better than guessing one value for all (rev-vdW-DF2 was 50% off, and misses). The worst was four times too high, in a perfect layer that left its fragments no free site, and 3 more layers gave no value. The 10 chances that a precursor reacts at a collision were 4.2 decades off, too high in 8, which misses, and is no better than guessing one value for all (rev-vdW-DF2 was 4.0 decades off, too high in 8, and misses). About half of those references are our estimates from the dose that saturates a face, whereas the calculation is for its best site. The 12 chances that H₂ or CH₄ reacts at a collision with a metal were 1.6 decades off, too high in 12, which passes (rev-vdW-DF2 was 1.0 decades off, too high in 10, and passes). The 43 full layers' densities were 27% off, which misses. On metals the outcome was right for 42 of 43 molecules that react on heating, and 18 of 27 that leave whole, which misses. Another 5 of its slowest cases hadn't ended. No rate was checked for a precursor of Mo, Ru or Hf, on a native oxide, or for any precursor on a layer.", "In r²SCAN+rVV10, 39 bound states moved by 0.02 eV on average (1% of the binding), and by 0.2 eV at most. The tops of 34 fastest reactions moved by 0.11 eV (11% of the barrier): four were lower by 0.1 to 0.5 eV, and three were higher, the worst by 0.8 and 1.2 eV. Once a slower reaction's top fell by 0.5 eV, which made it the fastest. Both searches share their potentials and their rules for sites, so they can miss the same path.", "Outside the rates, energies are electronic ones, extrapolated to no smearing, with no zero-point, thermal or entropy terms and no spin–orbit coupling. They hold for this slab and coverage, and the slab's size wasn't varied for this case.", "The face is one ideal slab, without steps, defects or impurities other than any that its description names, and it carries one such molecule in each cell.", "These are calculated steps on ideal slabs, and no forecast of whether or where a film grows, even where the methods agree. A rule that we built on such steps called 22 of 50 published cases of selective deposition rightly (44%), where always saying “no selectivity” gets 25."], "doubts": ["This is one patch of 1.2 nm² of one glass, whose sites differ from each other and from other patches'."], "binding": {"value": {"quantity": "adsorption energy, which is negative where it binds. With its sign turned it's the barrier to desorption, if none lies in the way of adsorption", "eV": {"r²SCAN+rVV10": -1.62, "HSE06-D3(BJ)": -1.85, "optB88-vdW": -1.67, "rev-vdW-DF2": -1.31, "ωB97M-V": -1.75}, "agreement": "The slab's 5 methods with dispersion agree on the sign, and span 0.54 eV, or 33% of r²SCAN+rVV10's value."}, "relaxed_poses_above_the_lowest_in_r²SCAN+rVV10_eV": "0.00, 0.00, 0.00, 0.02, 0.06, 0.20, 0.33. These are the relaxations' own energies, before any search for a lower magnetic state.", "held_by": "1 bond between its La and the face's O", "shortest_distances_Å": {"its La to the face's O": 2.62}, "its_most_stretched_bond": "La–C, by 4%", "states": {"the surface alone": {"bonded_neighbours_Å": {"O100": "H101 0.97, Hf71 2.00", "H101": "O100 0.97"}, "bader_charges_e": {"O100": -1.28, "H101": 0.59}, "gap_eV": {"r²SCAN+rVV10": 4.29, "HSE06-D3(BJ)": 5.31}, "band_edges_from_the_vacuum_eV": {"r²SCAN+rVV10": {"highest_filled": -5.69, "lowest_empty": -1.4}, "HSE06-D3(BJ)": {"highest_filled": -6.39, "lowest_empty": -1.07}}, "dipole_e_Å": 0.45}, "the free molecule": {"bonded_neighbours_Å": {"La106": "15 C at 2.82 to 2.85"}, "bader_charges_e": {"La106": 1.85}, "homo_lumo_gap_eV": {"r²SCAN+rVV10": 3.19, "HSE06-D3(BJ)": 3.77}}, "the bound molecule": {"bonded_neighbours_Å": {"O100": "H101 0.98, Hf71 2.06, La106 2.62", "H101": "O100 0.98", "La106": "O100 2.62, 15 C at 2.81 to 2.93"}, "bader_charges_e": {"O100": -1.31, "H101": 0.6, "La106": 1.9, "sum over the atoms from the gas": -0.03}, "gap_eV": {"r²SCAN+rVV10": 2.97, "HSE06-D3(BJ)": 3.71}, "dipole_e_Å": -0.06}}, "vibrations": {"method": "r²SCAN+rVV10, harmonic, with imaginary wavenumbers written as negative", "moving_atoms": "C15H16LaO", "zero_point_energy_less_the_reactants_eV": 0.03, "wavenumbers_per_cm": [3464, 3230, 3226, 3225, 3219, 3216, 3210, 3207, 3206, 3196, 3195, 3191, 3188, 3179, 3177, 3160, 1473, 1471, 1467, 1466, 1464, 1463, 1394, 1392, 1392, 1389, 1387, 1386, 1294, 1282, 1278, 1154, 1150, 1148, 1097, 1086, 1083, 1077, 1075, 1071, 1048, 1042, 1035, 1031, 1029, 1026, 1013, 897, 892, 887, 881, 875, 869, 859, 856, 855, 854, 853, 851, 790, 784, 779, 776, 769, 763, 759, 741, 731, 712, 632, 629, 627, 625, 622, 620, 497, 276, 253, 245, 241, 229, 222, 215, 209, 199, 195, 192, 124, 123, 113, 93, 81, 74, 65, 57, 55, 37, 34, 18]}, "positions_Å": "Hf71 7.50 6.65 15.40; O100 7.12 7.19 17.36; H101 6.27 6.81 17.68; La106 8.41 6.80 19.60; C107 9.73 4.23 19.87; C108 9.40 4.29 18.50; C109 8.00 4.16 18.37; C110 7.47 4.03 19.68; C111 8.54 4.07 20.60; H112 10.72 4.28 20.29; H113 10.10 4.43 17.68; H114 7.46 4.17 17.44; H115 6.44 3.85 19.96; H116 8.45 3.97 21.67; C117 6.81 8.88 20.71; C118 5.86 7.90 20.34; C119 6.03 6.79 21.20; C120 7.08 7.08 22.09; C121 7.56 8.38 21.80; H122 6.93 9.85 20.26; H123 5.13 7.98 19.55; H124 5.43 5.89 21.20; H125 7.44 6.44 22.89; H126 8.35 8.90 22.32; C127 10.69 8.24 20.60; C128 11.23 7.18 19.83; C129 10.91 7.42 18.48; C130 10.19 8.63 18.41; C131 10.06 9.14 19.72; H132 10.78 8.35 21.67; H133 11.79 6.34 20.22; H134 11.14 6.76 17.65; H135 9.82 9.12 17.52; H136 9.56 10.06 19.99"}, "reactions": [{"sort": "exchange of its C₅H₅ with the face's O–H", "equation": "O–H* + LaCp₃ → O–La(C₅H₅)₂* + CpH", "reacting_bonds": {"where_the_path's_search_began": "at an OH bonded to two Hf, with that group's own hydrogen, from a start that also touches an O atom bonded to three Hf", "bonds_to_form": ["H98–C117", "La106–O97"], "bonds_to_break": ["O97–H98"], "pairs_that_the_search_drew_together": ["La106–O78"], "bonds_free_to_break_or_stay": ["La106–C117", "La106–C118", "La106–C119", "La106–C120", "La106–C121"]}, "outcome": "Two saddles were found on the path.", "values": [{"quantity": "barrier, from the bound molecule to the highest saddle", "eV": {"r²SCAN+rVV10": 0.49, "HSE06-D3(BJ)": 0.51, "optB88-vdW": 0.36, "rev-vdW-DF2": 0.44, "ωB97M-V": 0.62}, "agreement": "The slab's 5 methods with dispersion span 0.26 eV, or 53% of r²SCAN+rVV10's value."}, {"quantity": "energy of the highest saddle, from the reactants apart", "eV": {"r²SCAN+rVV10": -1.13, "HSE06-D3(BJ)": -1.34, "optB88-vdW": -1.31, "rev-vdW-DF2": -0.87, "ωB97M-V": -1.13}, "agreement": "The slab's 5 methods with dispersion agree on the sign, and span 0.47 eV, or 42% of r²SCAN+rVV10's value."}, {"quantity": "reaction energy with all the products on the surface, from the reactants apart", "eV": {"r²SCAN+rVV10": -1.75, "HSE06-D3(BJ)": -2.04, "optB88-vdW": -2.0, "rev-vdW-DF2": -1.54, "ωB97M-V": -1.94}, "agreement": "The slab's 5 methods with dispersion agree on the sign, and span 0.50 eV, or 29% of r²SCAN+rVV10's value."}, {"quantity": "reaction energy with the by-product in the gas, from the reactants apart", "eV": {"r²SCAN+rVV10": -1.22, "HSE06-D3(BJ)": -1.51, "optB88-vdW": -1.42, "rev-vdW-DF2": -1.11, "ωB97M-V": -1.38}, "agreement": "The slab's 5 methods with dispersion agree on the sign, and span 0.40 eV, or 33% of r²SCAN+rVV10's value."}, {"quantity": "desorption energy of the by-product, which includes the surface's relaxation afterwards, with no barrier searched for", "eV": {"r²SCAN+rVV10": 0.53, "HSE06-D3(BJ)": 0.53, "optB88-vdW": 0.57, "rev-vdW-DF2": 0.43, "ωB97M-V": 0.56}, "agreement": "The slab's 5 methods with dispersion agree on the sign, and span 0.14 eV, or 26% of r²SCAN+rVV10's value."}], "states": [{"state": "the path's start", "is": "a minimum", "energy_eV": -1.53, "lengths_Å": {"H98–C117": 2.26, "La106–O97": 2.75, "O97–H98": 0.97, "La106–O78": 3.58, "La106–C117": 2.95, "La106–C118": 2.93, "La106–C119": 2.86, "La106–C120": 2.82, "La106–C121": 2.9}, "bonded_neighbours_Å": {"O78": "Hf62 2.00, Hf79 2.14, Hf84 2.17", "O97": "H98 0.97, Hf79 2.20, Hf55 2.28, La106 2.75", "H98": "O97 0.97", "La106": "O97 2.75, 15 C at 2.82 to 2.95", "C117": "H122 1.08, C121 1.41, C118 1.42, La106 2.95", "C118": "H123 1.08, C119 1.40, C117 1.42, La106 2.93", "C119": "H124 1.08, C118 1.40, C120 1.42, La106 2.86", "C120": "H125 1.08, C121 1.41, C119 1.42, La106 2.82", "C121": "H126 1.08, C117 1.41, C120 1.41, La106 2.90"}, "bader_charges_e": {"O78": -1.34, "O97": -1.33, "H98": 0.58, "La106": 1.9, "C117": -0.17, "C118": -0.15, "C119": -0.12, "C120": -0.16, "C121": -0.12, "sum over the atoms from the gas": -0.02}, "gap_eV": {"r²SCAN+rVV10": 3.14, "HSE06-D3(BJ)": 3.89}, "dipole_e_Å": 0.04}, {"state": "saddle 1", "is": "a saddle", "energy_eV": -1.4, "lengths_Å": {"H98–C117": 1.97, "La106–O97": 2.77, "O97–H98": 0.99, "La106–O78": 2.87, "La106–C117": 3.59, "La106–C118": 3.52, "La106–C119": 3.03, "La106–C120": 2.78, "La106–C121": 3.16}, "angles_deg": {"O97–H98–C117": 159, "La106–C117–H98": 55, "H98–O97–La106": 89, "C117–La106–O97": 53, "C118–La106–O97": 56, "C119–La106–O97": 79, "C120–La106–O97": 92, "C121–La106–O97": 73}, "imaginary_wavenumber_per_cm": 34, "bonded_neighbours_Å": {"O78": "Hf62 2.03, Hf79 2.21, Hf84 2.24, La106 2.87", "O97": "H98 0.99, Hf79 2.18, Hf55 2.23, La106 2.77", "H98": "O97 0.99", "La106": "O97 2.77, O78 2.87, 13 C at 2.78 to 3.16", "C117": "H122 1.08, C121 1.41, C118 1.42", "C118": "H123 1.08, C119 1.40, C117 1.42", "C119": "H124 1.08, C118 1.40, C120 1.42, La106 3.03", "C120": "H125 1.08, C121 1.41, C119 1.42, La106 2.78", "C121": "H126 1.08, C117 1.41, C120 1.41, La106 3.16"}, "bader_charges_e": {"O78": -1.38, "O97": -1.36, "H98": 0.59, "La106": 1.93, "C117": -0.15, "C118": -0.11, "C119": -0.13, "C120": -0.19, "C121": -0.11}, "gap_eV": {"r²SCAN+rVV10": 3.13, "HSE06-D3(BJ)": 3.87}, "dipole_e_Å": -0.03, "other_bonds_since_the_reactants": "O51–Hf55 parted"}, {"state": "intermediate 1", "is": "a minimum", "energy_eV": -1.52, "lengths_Å": {"H98–C117": 2.04, "La106–O97": 2.82, "O97–H98": 0.99, "La106–O78": 2.56, "La106–C117": 4.28, "La106–C118": 4.09, "La106–C119": 3.22, "La106–C120": 2.8, "La106–C121": 3.57}, "other_bonds_since_the_reactants": "Hf24–O51 and O94–La106 formed, and O51–Hf55 parted"}, {"state": "saddle 2", "is": "a saddle", "energy_eV": -1.13, "lengths_Å": {"H98–C117": 1.39, "La106–O97": 2.71, "O97–H98": 1.28, "La106–O78": 2.57, "La106–C117": 3.82, "La106–C118": 3.94, "La106–C119": 3.38, "La106–C120": 2.9, "La106–C121": 3.26}, "angles_deg": {"O97–H98–C117": 171, "La106–C117–H98": 48, "H98–O97–La106": 94, "C117–La106–O97": 44, "C118–La106–O97": 51, "C119–La106–O97": 71, "C120–La106–O97": 80, "C121–La106–O97": 63}, "imaginary_wavenumber_per_cm": 1112, "bonded_neighbours_Å": {"O78": "Hf62 2.05, Hf79 2.25, Hf84 2.27, La106 2.57", "O97": "Hf79 2.15, Hf55 2.16, La106 2.71", "H98": "C117 1.39", "La106": "O78 2.57, O97 2.71, 11 C at 2.82 to 2.92", "C117": "H122 1.09, H98 1.39, C121 1.44, C118 1.44", "C118": "H123 1.08, C119 1.38, C117 1.44", "C119": "H124 1.08, C118 1.38, C120 1.43", "C120": "H125 1.08, C121 1.39, C119 1.43, La106 2.90", "C121": "H126 1.08, C120 1.39, C117 1.44"}, "bader_charges_e": {"O78": -1.39, "O97": -1.34, "H98": 0.43, "La106": 1.96, "C117": -0.19, "C118": -0.06, "C119": -0.08, "C120": -0.16, "C121": -0.09}, "gap_eV": {"r²SCAN+rVV10": 3.52, "HSE06-D3(BJ)": 4.35}, "dipole_e_Å": 0.11, "other_bonds_since_the_reactants": "O51–Hf55 parted"}, {"state": "the path's end", "is": "a minimum", "energy_eV": -1.75, "lengths_Å": {"H98–C117": 1.1, "La106–O97": 2.48, "O97–H98": 3.49, "La106–O78": 2.48, "La106–C117": 4.69, "La106–C118": 4.88, "La106–C119": 4.14, "La106–C120": 3.26, "La106–C121": 3.64}, "bonded_neighbours_Å": {"O78": "Hf62 2.03, Hf84 2.22, Hf79 2.27, La106 2.48", "O97": "Hf55 2.06, Hf79 2.08, La106 2.48", "H98": "C117 1.10", "La106": "O78 2.48, O97 2.48, O94 2.91, 10 C at 2.85 to 2.93", "C117": "H98 1.10, H122 1.10, C121 1.49, C118 1.49", "C118": "H123 1.08, C119 1.35, C117 1.49", "C119": "H124 1.08, C118 1.35, C120 1.46", "C120": "H125 1.08, C121 1.35, C119 1.46", "C121": "H126 1.08, C120 1.35, C117 1.49"}, "bader_charges_e": {"O78": -1.39, "O97": -1.35, "H98": 0.08, "La106": 1.99, "C117": 0.0, "C118": -0.06, "C119": -0.03, "C120": -0.1, "C121": -0.05}, "gap_eV": {"r²SCAN+rVV10": 3.17, "HSE06-D3(BJ)": 3.96}, "dipole_e_Å": 0.4, "other_bonds_since_the_reactants": "O94–La106 formed"}, {"state": "the surface after the step", "is": "a minimum", "lengths_Å": {"La106–O97": 2.45, "La106–O78": 2.44}, "bonded_neighbours_Å": {"O78": "Hf62 2.03, Hf84 2.22, Hf79 2.27, La106 2.44", "O97": "Hf55 2.06, Hf79 2.07, La106 2.45", "La106": "O78 2.44, O97 2.45, O94 2.87, 10 C at 2.83 to 2.91"}, "bader_charges_e": {"O78": -1.39, "O97": -1.35, "La106": 2.0}, "gap_eV": {"r²SCAN+rVV10": 3.51, "HSE06-D3(BJ)": 4.23}, "band_edges_from_the_vacuum_eV": {"r²SCAN+rVV10": {"highest_filled": -5.32, "lowest_empty": -1.82}, "HSE06-D3(BJ)": {"highest_filled": -5.71, "lowest_empty": -1.48}}, "dipole_e_Å": 0.24, "other_bonds_since_the_reactants": "O94–La106 formed"}, {"state": "the leaving gas", "is": "a molecule of C₅H₆", "lengths_Å": {"H98–C117": 1.1}, "bonded_neighbours_Å": {"H98": "C117 1.10", "C117": "H98 1.10, H122 1.10, C118 1.50, C121 1.50", "C118": "H123 1.08, C119 1.35, C117 1.50", "C119": "H124 1.08, C118 1.35, C120 1.46", "C120": "H125 1.08, C121 1.35, C119 1.46", "C121": "H126 1.08, C120 1.35, C117 1.50"}, "bader_charges_e": {"H98": 0.03, "C117": 0.02, "C118": -0.05, "C119": -0.04, "C120": -0.04, "C121": -0.05}, "homo_lumo_gap_eV": {"r²SCAN+rVV10": 4.15, "HSE06-D3(BJ)": 5.0}}], "vibrations_at_its_top": {"method": "r²SCAN+rVV10, harmonic, with imaginary wavenumbers written as negative", "moving_atoms": "C15H16LaO2", "zero_point_energy_less_the_reactants_eV": -0.11, "wavenumbers_per_cm": [3273, 3235, 3235, 3227, 3216, 3212, 3210, 3208, 3202, 3189, 3188, 3178, 3174, 3166, 3146, 1512, 1473, 1470, 1469, 1467, 1461, 1413, 1394, 1393, 1390, 1385, 1362, 1338, 1294, 1283, 1277, 1156, 1152, 1150, 1135, 1098, 1093, 1086, 1083, 1079, 1074, 1043, 1041, 1036, 1031, 1029, 1007, 925, 919, 912, 904, 899, 888, 858, 857, 854, 854, 852, 845, 823, 816, 806, 789, 783, 770, 757, 747, 731, 677, 630, 630, 625, 619, 617, 587, 557, 417, 391, 364, 311, 254, 240, 235, 232, 223, 212, 194, 186, 146, 141, 135, 128, 111, 97, 92, 86, 76, 69, 60, 47, 36, -1115]}, "positions_Å": {"saddle 2": "Hf55 4.19 4.86 16.90; Hf62 -0.81 5.15 14.60; O78 0.69 5.04 15.99; Hf79 1.90 3.32 15.17; Hf84 1.92 6.86 15.38; O97 2.53 3.52 17.22; H98 2.82 2.71 18.17; La106 0.32 4.48 18.47; C107 -1.01 6.92 19.05; C108 0.34 7.28 18.81; C109 1.12 6.78 19.88; C110 0.25 6.12 20.78; C111 -1.06 6.22 20.27; H112 -1.85 7.18 18.42; H113 0.69 7.87 17.98; H114 2.19 6.89 20.01; H115 0.54 5.65 21.71; H116 -1.95 5.84 20.74; C117 3.10 2.02 19.34; C118 3.66 3.13 20.06; C119 2.65 3.72 20.80; C120 1.46 2.93 20.64; C121 1.75 1.87 19.80; H122 3.71 1.18 19.01; H123 4.68 3.47 19.98; H124 2.74 4.61 21.40; H125 0.52 3.11 21.15; H126 1.08 1.07 19.52; C127 -1.40 2.25 19.23; C128 -2.23 3.38 19.29; C129 -2.43 3.85 17.97; C130 -1.73 2.98 17.10; C131 -1.08 2.00 17.88; H132 -1.10 1.65 20.08; H133 -2.66 3.80 20.19; H134 -3.02 4.71 17.68; H135 -1.74 3.01 16.03; H136 -0.48 1.18 17.50", "the surface after the step": "Hf55 4.15 4.75 16.85; Hf62 -0.83 5.14 14.58; O78 0.70 5.09 15.91; Hf79 1.90 3.30 15.19; Hf84 1.93 6.85 15.33; O97 2.49 3.57 17.15; La106 0.68 4.74 18.32; C107 -0.78 7.07 19.17; C108 0.55 7.51 19.02; C109 1.33 6.91 20.03; C110 0.48 6.10 20.81; C111 -0.82 6.21 20.29; H112 -1.62 7.36 18.56; H113 0.89 8.20 18.25; H114 2.39 7.06 20.21; H115 0.77 5.53 21.69; H116 -1.71 5.73 20.68; C127 -0.24 2.16 19.14; C128 -1.19 3.07 19.63; C129 -1.91 3.59 18.53; C130 -1.41 2.98 17.36; C131 -0.37 2.10 17.73; H132 0.45 1.58 19.74; H133 -1.35 3.33 20.67; H134 -2.70 4.34 18.57; H135 -1.80 3.12 16.36; H136 0.19 1.45 17.08"}}, {"sort": "scission of its La–C₅H₅ bond", "equation": "LaCp₃ → La(C₅H₅)₂* + C₅H₅*", "reacting_bonds": {"where_the_path's_search_began": "with the molecule's La brought to an OH bonded to one Hf, and its C to a Hf atom bonded to six O", "bonds_to_form": ["La106–O100", "C110–Hf73"], "bonds_to_break": ["La106–C107", "La106–C108", "La106–C109", "La106–C110", "La106–C111"]}, "outcome": "Two saddles were found on the path. The product has a lower form, which a learned potential found and DFT relaxed, and the way to it wasn't calculated. The reaction energy is that form's.", "values": [{"quantity": "barrier, from the bound molecule to the highest saddle", "eV": {"r²SCAN+rVV10": 0.72, "HSE06-D3(BJ)": 0.66, "optB88-vdW": 0.7, "rev-vdW-DF2": 0.74, "ωB97M-V": 0.79}, "agreement": "The slab's 5 methods with dispersion span 0.13 eV, or 18% of r²SCAN+rVV10's value."}, {"quantity": "energy of the highest saddle, from the reactants apart", "eV": {"r²SCAN+rVV10": -0.9, "HSE06-D3(BJ)": -1.18, "optB88-vdW": -0.97, "rev-vdW-DF2": -0.57, "ωB97M-V": -0.96}, "agreement": "The slab's 5 methods with dispersion agree on the sign, and span 0.61 eV, or 68% of r²SCAN+rVV10's value."}, {"quantity": "reaction energy with all the products on the surface, from the reactants apart", "eV": {"r²SCAN+rVV10": -1.4, "HSE06-D3(BJ)": -1.75, "optB88-vdW": -1.47, "rev-vdW-DF2": -1.04, "ωB97M-V": -1.5}, "agreement": "The slab's 5 methods with dispersion agree on the sign, and span 0.71 eV, or 51% of r²SCAN+rVV10's value."}], "states": [{"state": "saddle 2", "is": "a saddle", "energy_eV": -0.9, "lengths_Å": {"La106–O100": 2.43, "C110–Hf73": 2.64, "La106–C107": 3.47, "La106–C108": 4.68, "La106–C109": 5.03, "La106–C110": 4.21, "La106–C111": 3.04}, "angles_deg": {"C107–La106–O100": 80, "C108–La106–O100": 88, "C109–La106–O100": 86, "C110–La106–O100": 77, "C111–La106–O100": 69, "La106–C110–Hf73": 98}, "imaginary_wavenumber_per_cm": 20, "bonded_neighbours_Å": {"Hf73": "O59 2.03, O76 2.05, O63 2.08, O77 2.15, O66 2.24, O67 2.31, C110 2.64, C111 2.81", "O100": "H101 0.98, Hf71 2.09, La106 2.43", "La106": "O100 2.43, O103 2.94, H101 2.56, H116 2.57, 11 C at 2.80 to 3.04", "C107": "H112 1.08, C108 1.41, C111 1.41", "C108": "H113 1.08, C109 1.40, C107 1.41", "C109": "H114 1.08, C108 1.40, C110 1.41", "C110": "H115 1.08, C109 1.41, C111 1.43, Hf73 2.64", "C111": "H116 1.08, C107 1.41, C110 1.43, Hf73 2.81, La106 3.04"}, "bader_charges_e": {"Hf73": 2.68, "O100": -1.31, "La106": 1.96, "C107": -0.12, "C108": -0.04, "C109": -0.06, "C110": -0.24, "C111": -0.23, "sum over the atoms from the gas": 0.05}, "gap_eV": {"r²SCAN+rVV10": 3.28, "HSE06-D3(BJ)": 4.16}, "dipole_e_Å": 0.33, "other_bonds_since_the_reactants": "H101–La106, O103–La106 and La106–H116 formed"}, {"state": "the settled product", "bonded_neighbours_Å": {"Hf73": "O76 2.04, O59 2.06, O63 2.07, O77 2.16, O66 2.23, O67 2.34, C110 2.51", "O100": "H101 0.97, Hf71 2.11, La106 2.40", "La106": "O100 2.40, O103 2.40, 10 C at 2.79 to 2.86", "C107": "H112 1.08, C111 1.40, C108 1.41", "C108": "H113 1.08, C109 1.39, C107 1.41", "C109": "H114 1.08, C108 1.39, C110 1.42", "C110": "H115 1.08, C109 1.42, C111 1.44, Hf73 2.51", "C111": "H116 1.08, C107 1.40, C110 1.44"}, "bader_charges_e": {"Hf73": 2.67, "O100": -1.3, "La106": 1.99, "C107": -0.06, "C108": -0.05, "C109": -0.09, "C110": -0.27, "C111": -0.15}, "gap_eV": {"r²SCAN+rVV10": 3.09, "HSE06-D3(BJ)": 3.87}, "dipole_e_Å": 0.28}]}], "rates": {"about": "Rates are by transition-state theory, from each named method's energies on r²SCAN+rVV10's structures, with a value for each temperature. The spread is the range of the methods' logarithms. rev-vdW-DF2 and optB88-vdW are close kin, so their agreement shows little. Gases are ideal, with their translation, rigid rotation, symmetry number and spin. Calculated vibrations are r²SCAN+rVV10's harmonic ones, of the whole molecule and of the surface's light atoms that it engages. A small imaginary one counts as real, and any under 50 cm⁻¹ is raised to that. Estimated vibrations come from a rule of ours, which turns a gas's rigid motions into soft vibrations and is fitted to calculated ones, so their prefactors are only typical ones. On 919 calculated states, most of them outside that fit, it misses the free energy's thermal part by 12% on average (about 13-fold in a rate at 280 °C), and by far more with bulky ligands, so it's shifted to match a like calculated state where there is one. Every site is taken to cover 0.2 nm², to match the calculated one, to ignore its neighbours and to trap each molecule that strikes it while it's empty. Desorption follows from that by detailed balance. “At once” marks a constant over kT/h, about 10¹³ s⁻¹, where this theory fails and no spread is given. A reaction's rate is how fast an unreacted site is converted for good, if that were its only reaction. A product can fall back until its by-product leaves, or until a further step uses it up, which is assumed to take a second. Only the time that a site spends unreacted is counted, so a rate can exceed that step's. The rate includes the wait for a molecule, so it can't exceed the collisions, and methods that all reach that limit may still differ on the barrier. Tunnelling, other conformers and a weakly bound molecule's free gliding are left out, so the spread isn't the whole error. These are single steps on an ideal face, and not rates of growth.", "celsius": [150, 250, 350, 450], "gas_pressure_Pa": 10, "log10_collisions_with_a_site_per_second": [4.1, 4.1, 4.1, 4.0], "the_whole_molecule": {"vibrations": "calculated", "entropy_of_adsorption_J_per_mol_K_at_250_C_and_1_bar": -206, "desorption": {"log10_prefactor_per_second_at_250_C": 18.6, "arrhenius_activation_energy_eV_at_250_C": {"r²SCAN+rVV10": 1.51, "rev-vdW-DF2": 1.2, "optB88-vdW": 1.56, "HSE06-D3(BJ)": 1.74, "ωB97M-V": 1.64}, "log10_rate_constant_per_second": {"r²SCAN+rVV10": [0.6, 4.0, 6.4, 8.0], "rev-vdW-DF2": [4.3, 7.0, 8.9, 10.2], "optB88-vdW": [0.0, 3.6, 6.0, 7.7], "HSE06-D3(BJ)": [-2.1, 1.9, 4.6, 6.5], "ωB97M-V": [-0.9, 2.8, 5.4, 7.2], "spread": [6.4, 5.1, 4.3, 3.7]}}, "log10_share_of_sites_taken_if_it_did_not_react": {"r²SCAN+rVV10": [0.0, -0.3, -2.3, -4.0], "rev-vdW-DF2": [-0.4, -2.9, -4.8, -6.2], "optB88-vdW": [0.0, -0.1, -1.9, -3.7], "HSE06-D3(BJ)": [0.0, 0.0, -0.6, -2.4], "ωB97M-V": [0.0, 0.0, -1.3, -3.1], "spread": [0.4, 2.9, 4.2, 3.8]}}, "reactions": [{"equation": "O–H* + LaCp₃ → O–La(C₅H₅)₂* + CpH", "vibrations": "calculated", "over_its_transition_state_from_the_bound_molecule": {"log10_prefactor_per_second_at_250_C": 12.6, "arrhenius_activation_energy_eV_at_250_C": {"r²SCAN+rVV10": 0.37, "rev-vdW-DF2": 0.32, "optB88-vdW": 0.24, "HSE06-D3(BJ)": 0.38, "ωB97M-V": 0.5}, "log10_rate_constant_per_second": {"r²SCAN+rVV10": [8.2, 9.0, 9.6, 10.0], "rev-vdW-DF2": [8.8, 9.6, 10.0, 10.4], "optB88-vdW": [9.8, 10.3, 10.7, 10.9], "HSE06-D3(BJ)": [8.0, 8.9, 9.5, 9.9], "ωB97M-V": [6.7, 7.8, 8.6, 9.1], "spread": [3.1, 2.5, 2.1, 1.8]}}, "log10_reverse_rate_constant_per_second": {"r²SCAN+rVV10": [5.7, 6.9, 7.6, 8.2], "rev-vdW-DF2": [5.2, 6.4, 7.3, 7.9], "optB88-vdW": [4.9, 6.2, 7.1, 7.7], "HSE06-D3(BJ)": [4.7, 6.0, 7.0, 7.6], "ωB97M-V": [3.4, 5.0, 6.1, 6.9], "spread": [2.3, 1.9, 1.5, 1.3]}, "desorption_of_its_by_product": {"log10_prefactor_per_second_at_250_C": 16.3, "arrhenius_activation_energy_eV_at_250_C": {"r²SCAN+rVV10": 0.41, "optB88-vdW": 0.46, "HSE06-D3(BJ)": 0.42, "ωB97M-V": 0.44}, "log10_rate_constant_per_second": {"r²SCAN+rVV10": [11.4, 12.4, 13.0, "at once"], "rev-vdW-DF2": [12.6, "at once", "at once", "at once"], "optB88-vdW": [10.9, 11.9, 12.6, 13.1], "HSE06-D3(BJ)": [11.3, 12.3, 12.9, "at once"], "ωB97M-V": [11.0, 12.1, 12.7, "at once"], "spread": [1.7, null, null, null]}}, "log10_chance_that_a_colliding_molecule_reacts_before_it_leaves": {"r²SCAN+rVV10": [0.0, 0.0, 0.0, 0.0], "rev-vdW-DF2": [0.0, 0.0, 0.0, -0.2], "optB88-vdW": [0.0, 0.0, 0.0, 0.0], "HSE06-D3(BJ)": [0.0, 0.0, 0.0, 0.0], "ωB97M-V": [0.0, 0.0, 0.0, 0.0], "spread": [0.0, 0.0, 0.0, 0.2]}, "log10_rate_per_site_per_second_if_it_were_the_only_reaction": {"r²SCAN+rVV10": [4.1, 4.1, 4.1, 4.0], "rev-vdW-DF2": [4.1, 4.1, 4.0, 3.8], "optB88-vdW": [4.1, 4.1, 4.1, 4.0], "HSE06-D3(BJ)": [4.1, 4.1, 4.1, 4.0], "ωB97M-V": [4.1, 4.1, 4.1, 4.0], "spread": [0.0, 0.0, 0.1, 0.2]}}, {"equation": "LaCp₃ → La(C₅H₅)₂* + C₅H₅*", "note": "By r²SCAN+rVV10 at 150 °C its product mostly falls back, so its rate rests on the assumed further step, and would be higher if that is quicker.", "vibrations": "calculated and estimated", "over_its_transition_state_from_the_bound_molecule": {"log10_prefactor_per_second_at_250_C": 12.6, "log10_rate_constant_per_second": {"r²SCAN+rVV10": [4.2, 5.8, 6.9, 7.7], "rev-vdW-DF2": [3.9, 5.6, 6.7, 7.5], "optB88-vdW": [4.4, 6.0, 7.0, 7.8], "HSE06-D3(BJ)": [4.9, 6.3, 7.4, 8.1], "ωB97M-V": [3.3, 5.1, 6.3, 7.2], "spread": [1.6, 1.2, 1.1, 0.9]}}, "log10_rate_per_site_per_second_if_it_were_the_only_reaction": {"r²SCAN+rVV10": [-2.5, -2.4, -4.2, -5.7], "rev-vdW-DF2": [-3.4, -5.5, -7.0, -8.2], "optB88-vdW": [-2.2, -2.0, -3.6, -5.2], "HSE06-D3(BJ)": [-1.0, -0.9, -1.4, -3.2], "ωB97M-V": [-2.8, -2.3, -3.3, -4.9], "spread": [2.4, 4.6, 5.6, 5.0]}}]}, "run_times": ["placing of the adsorbate's starts, by geometry alone: 6 s on 4 vCPUs (AMD EPYC).", "relaxations with a learned potential, and not DFT, 2 runs (136 atoms): 2 to 49 s each on one shared H100.", "anneals by molecular dynamics, and relaxations with a learned potential, and not DFT, 3 runs (125 to 136 atoms): 33 to 62 s each on one shared H100.", "search for poses with the learned potential PET-MAD-S 1.6.0 and D3 (136 atoms): 1,937 s on 16 vCPUs (AMD EPYC).", "r²SCAN+rVV10 relaxation, with the learned potential PET-MAD choosing the steps, 13 runs (105 to 136 atoms): 51 to 406 s each on 16 vCPUs (AMD EPYC, Intel Xeon).", "r²SCAN+rVV10 single point, with a search for lower electronic states, 17 runs (105 to 136 atoms): 91 to 1,217 s each on 16 vCPUs (AMD EPYC, Intel Xeon).", "r²SCAN+rVV10 relaxation of a molecule in the DFT code, with the learned potential PET-MAD choosing the steps (31 atoms): 127 s on 16 vCPUs (Intel Xeon).", "r²SCAN+rVV10 single point of a molecule in the DFT code, with a search for lower electronic states (31 atoms): 135 s on 16 vCPUs (Intel Xeon).", "search for the step's paths with the learned potential PET-MAD and D3(BJ), 2 runs (136 atoms): 6,254 to 12,752 s each on 16 vCPUs (AMD EPYC, Intel Xeon).", "first guesses at the step's saddles with the learned potential PET-MAD and D3(BJ), 2 runs (136 atoms): 584 to 608 s each on 16 vCPUs (AMD EPYC, Intel Xeon).", "searches for saddles and their ends with a learned potential, and not DFT, 6 runs (136 atoms): 42 to 532 s each on one shared H100.", "turning groups about their bonds, with no energies, 2 runs: 3 s each on 4 vCPUs (AMD EPYC).", "checks of the proposed structures with the learned potential PET-MAD and D3(BJ), 2 runs (136 atoms): 321 to 399 s each on 8 vCPUs (AMD EPYC).", "r²SCAN+rVV10 search for saddles and their ends in the DFT code, with the learned potential PET-MAD choosing the steps, 2 runs (136 atoms): 1,960 to 4,081 s each on 32 vCPUs (AMD EPYC, Intel Xeon).", "r²SCAN+rVV10 search for saddles and their ends in the DFT code, with the learned potential PET-MAD choosing the steps, 2 runs (136 atoms): 1,377 to 1,704 s each on 16 vCPUs (AMD EPYC, Intel Xeon).", "r²SCAN+rVV10 relaxation of a molecule in the DFT code, with the learned potential PET-MAD choosing the steps (11 atoms): 24 s on 8 vCPUs (AMD EPYC).", "r²SCAN+rVV10 single point of a molecule in the DFT code, with a search for lower electronic states (11 atoms): 36 s on 8 vCPUs (AMD EPYC).", "rev-vdW-DF2 single point of a molecule in the DFT code, with a search for lower electronic states (31 atoms): 188 s on 16 vCPUs (Intel Xeon).", "optB88-vdW single point of a molecule in the DFT code, with a search for lower electronic states (31 atoms): 22 s on 16 vCPUs (AMD EPYC).", "HSE06-D3(BJ) single point of a molecule in the DFT code, with a search for lower electronic states (31 atoms): 58 s on 16 vCPUs (AMD EPYC).", "ωB97M-V single point of a molecule in the DFT code, with a search for lower electronic states (31 atoms): 197 s on 16 vCPUs (AMD EPYC).", "rev-vdW-DF2 single point of a molecule in the DFT code, with a search for lower electronic states (11 atoms): 21 s on 8 vCPUs (AMD EPYC).", "optB88-vdW single point of a molecule in the DFT code, with a search for lower electronic states (11 atoms): 21 s on 8 vCPUs (AMD EPYC).", "HSE06-D3(BJ) single point of a molecule in the DFT code, with a search for lower electronic states (11 atoms): 24 s on 8 vCPUs (AMD EPYC).", "ωB97M-V single point of a molecule in the DFT code, with a search for lower electronic states (11 atoms): 64 s on 8 vCPUs (AMD EPYC).", "rev-vdW-DF2 single point, with a search for lower electronic states, 3 runs (105 to 136 atoms): 53 to 80 s each on 16 vCPUs (AMD EPYC, Intel Xeon).", "optB88-vdW single point, with a search for lower electronic states, 3 runs (105 to 136 atoms): 46 to 232 s each on 16 vCPUs (AMD EPYC, Intel Xeon).", "HSE06-D3(BJ) single point, with a search for lower electronic states (105 atoms): 24 s on one H200.", "ωB97M-V single point, with a search for lower electronic states (105 atoms): 50 s on one H200.", "rev-vdW-DF2 single points on 5 structures in the DFT code, with a search for lower electronic states (136 atoms): 479 s on 16 vCPUs (AMD EPYC).", "optB88-vdW single points on 5 structures in the DFT code, with a search for lower electronic states (136 atoms): 1,884 s on 16 vCPUs (Intel Xeon).", "HSE06-D3(BJ) single points on 5 structures in the DFT code, with a search for lower electronic states (136 atoms): 3,560 s on 16 vCPUs (AMD EPYC).", "ωB97M-V single points on 5 structures in the DFT code, with a search for lower electronic states (136 atoms): 16,970 s on 16 vCPUs (Intel Xeon).", "HSE06-D3(BJ) single point, with a search for lower electronic states, 2 runs (136 atoms): 1,480 to 1,695 s each on 16 vCPUs (Intel Xeon).", "ωB97M-V single point, with a search for lower electronic states, 2 runs (136 atoms): 1,788 to 2,070 s each on 16 vCPUs (AMD EPYC).", "rev-vdW-DF2 single points on 4 structures in the DFT code, with a search for lower electronic states (136 atoms): 852 s on 16 vCPUs (Intel Xeon).", "optB88-vdW single points on 4 structures in the DFT code, with a search for lower electronic states (136 atoms): 415 s on 16 vCPUs (Intel Xeon).", "HSE06-D3(BJ) single points on 4 structures in the DFT code, with a search for lower electronic states (136 atoms): 3,066 s on 16 vCPUs (Intel Xeon).", "ωB97M-V single points on 4 structures in the DFT code, with a search for lower electronic states (136 atoms): 9,215 s on 16 vCPUs (AMD EPYC).", "r²SCAN+rVV10 force constants by finite differences in the DFT code, 19 runs (31 to 136 atoms): 164 to 4,261 s each on 16 vCPUs (AMD EPYC, Intel Xeon).", "r²SCAN+rVV10 force constants by finite differences in the DFT code (11 atoms): 832 s on 8 vCPUs (Intel Xeon)."]}